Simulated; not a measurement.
{"formula": "Nb4AlC3", "space_group": "P6_3/mmc", "property": "vacancy", "of": {"defect": "Nb vacancy", "site": ["Nb", "4e", 0, 0, 0.157], "charge": 0}, "method": {"name": "r²SCAN supercell, relaxed in a fixed cell", "program": "dft", "known_error": "In 25 pure metals the vacancy's energy was 0.3 eV from the measured one on average and up to 1.1 eV off; no alloy or metallic compound was checked, and of magnetic compounds only two oxides, whose O vacancies were 0.3 and 0.9 eV too high."}, "notes": ["It is in a supercell of 112 atoms that repeats every 8.3 Å.", "In the compound the chemical potential of Nb is at most its element's, and wherever it is lower, the vacancy costs less by as much.", "An element's sites are numbered in the order in which the structure lists them."], "values": {"formation_energy_with_its_atom_put_in_its_element_eV": 3.7, "the_same_with_no_atom_moved_eV": 4.06, "element_as": "bcc Nb (space group Im-3m)", "change_of_net_moment_muB": 0.0}, "structure": {"cell": {"a": 3.142, "c": 24.278}, "sites": [["Nb", "4e", 0, 0, 0.157], ["Nb", "4f", "1/3", "2/3", 0.0551], ["Al", "2c", "1/3", "2/3", 0.25], ["C", "2a", 0, 0, 0], ["C", "4f", "1/3", "2/3", 0.6083]], "relaxed_in": "r²SCAN", "starting_structure": "a calculated one from the Materials Project"}, "ground_state": {"method": "r²SCAN", "program": "dft", "energy_above_hull_meV_per_atom": 12, "magnetic_order": "none"}, "notes_on_the_results": {"notes": ["Of the sites that DFT relaxed, the cheapest is Nb1.", "Relaxing moves the nearest atoms: 3 C by 0.03 Å outwards.", "A learned potential (PET-OMat) gave DFT its first guesses, and found no other low minimum by pushing the atoms around this vacancy. Two further starting structures for DFT had two opposite C inside the vacancy as a dimer, which published calculations find lowest in rock-salt carbides of Ti, Zr, Hf and V, though not of Nb or Ta (Smirnova et al., arXiv:2310.04841). Those gave no lower form. Also relaxed: Nb2 from its first guess, 0.54 eV higher (its largest move is Nb's 0.08 Å); Nb2 from a starting structure with a dimer, 5.05 eV higher (its largest move is C's 2.74 Å and its shortest new contact is C–C at 1.53 Å); Nb2 from a starting structure with a dimer, 5.22 eV higher (its largest move is C's 2.76 Å and its shortest new contact is C–C at 1.52 Å). That comparison is only on the relaxation's coarser k-points."]}, "run_times": {"this_property": ["Choice of a supercell: 1 s on 16 vCPUs (Intel Xeon).", "The learned potential PET-OMat, relaxations of a supercell with a vacancy (111 atoms, 2 defect positions): 39 s on 16 vCPUs (AMD EPYC).", "r²SCAN relaxation in a fixed cell, 5 runs (32 k-points): from 76 s (112 atoms, 4 steps) to 7.0 min (111 atoms, 9 steps) on 16 vCPUs, summing to 19 min.", "r²SCAN single point, 13 runs: from 22 s (16 atoms, 224 k-points) to 6.9 min (111 atoms, 32 k-points, spin-polarised) on 16 vCPUs (AMD EPYC), summing to 41 min.", "Together these used 16 vCPU-hours.", "Its runs, timed or not, include those on the perfect crystal, but not any shared ones behind its element's energy."]}}